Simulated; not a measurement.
{"formula": "LiAgPu2Se4", "space_group": "P2/m", "property": "orbital make-up of the electronic states", "method": {"name": "r²SCAN, with Löwdin's projections of the states", "program": "our DFT code", "known_error": "In our tests on 61 crystals, our DFT code and VASP agreed within 0.05 eV on a centre and 1 point on a share nine times in ten, but another choice of orbitals often changes a share by 10 to 60% of itself, and typically moves a centre by 0.1 eV, or by 0.3 for an early metal's d and 0.7 for a metal's p."}, "notes": ["Our DFT code projects the states on free atoms' orbitals, made orthogonal by Löwdin's method, and our own script averages over energy, so counts and shares are approximate.", "A shell's centre is the mean energy of the middle 80% of its filled states, over all its element's atoms, and its marks are the means around their 10% and 90% points. Its count includes its share of the bonds, so a formally empty shell has one too.", "Energies are from the valence-band top, and states are counted down to −12 eV, or −17 for Pu 6d and Se 4p. A shell may have gaps between its marks, so its centre is a mean and needn't be a level. Weight in a distant band can pull a mark far out, and the centre too.", "In reality the 5f states of Pu are much changed by spin–orbit coupling and by correlation, which are left out, so their figures are only a rough guide.", "The shares of the highest filled and the lowest empty state are means over any states that are degenerate with them. Those within 0.3 eV can differ, since a flatter band nearby can outweigh that state.", "The rest of the states lies in shells that aren't named, such as most elements' outer s, or in no orbital, as between the atoms. Most metals' empty p shells aren't projected on, so their neighbours' counts and shares take in part of that weight.", "The d shell of Pu is wide enough to take in part of the neighbours' states, so its weight in the filled states can be too high.", "These states are calculated without spin–orbit coupling, which would split Se 4p, and could mix or swap the make-up of the band edges.", "The remaining notes are on the crystal's structure and ground state.", "A partly filled 5f shell has several states in r²SCAN, and a calculation can end in one that is up to 0.1 eV per atom above the lowest, with another gap and another ranking of the magnetic orders.", "r²SCAN puts the filled 5f levels of plutonium too high and the empty ones too low, so the real gap may be much wider than r²SCAN's.", "The ground state's two gaps alone don't show whether spin–orbit coupling has inverted the bands.", "r²SCAN can choose the wrong magnetic order, or give one to a crystal that really has none."], "caution": "The crystal's structure or ground state is in some doubt; see the notes after the results.", "values": {"filled_shells": {"Ag 4d": {"electrons_per_atom": 9.9, "centre_eV": -3.85, "lower_mark_eV": -4.6, "upper_mark_eV": -2.2}, "Pu 6d": {"electrons_per_atom": 2.0, "centre_eV": null, "lower_mark_eV": null, "upper_mark_eV": -1.8}, "Pu 5f": {"electrons_per_atom": 5.3, "centre_eV": -0.92, "lower_mark_eV": -2.2, "upper_mark_eV": -0.4}, "Se 4p": {"electrons_per_atom": 4.6, "centre_eV": -2.95, "lower_mark_eV": -4.5, "upper_mark_eV": -1.4}}, "shares_within_0.3_eV_of_the_valence_band_top_percent": {"Pu 5f": 73, "Se 4p": 21, "Pu 6d": 2, "Ag 4d": 2, "the rest": 2}, "shares_within_0.3_eV_of_the_conduction_band_bottom_percent": {"Pu 5f": 89, "Se 4p": 5, "Pu 6d": 4, "the rest": 2}, "shares_of_the_highest_filled_state_percent": {"Se 4p": 48, "Pu 5f": 43, "Ag 4d": 7, "the rest": 2}, "shares_of_the_lowest_empty_state_percent": {"Pu 5f": 97, "Se 4p": 1, "the rest": 2}, "other_spins_edge_below_the_valence_band_top_eV": 0.83, "other_spins_edge_above_the_conduction_band_bottom_eV": 1.41, "top_and_bottom_have_opposite_spins": false}, "structure": {"cell": {"a": 6.832, "b": 4.239, "c": 7.31, "beta": 111.07}, "sites": [["Li", "1a", 0, 0, 0], ["Ag", "1f", 0, 0.5, 0.5], ["Pu", "1e", 0.5, 0.5, 0], ["Pu", "1g", 0.5, 0, 0.5], ["Se", "2m", 0.2462, 0, 0.7524], ["Se", "2n", 0.2484, 0.5, 0.2459]], "relaxed_in": "r²SCAN", "starting_structure": "a calculated one from the Alexandria database"}, "ground_state": {"method": "r²SCAN", "program": "our DFT code", "energy_above_hull_meV_per_atom": 14, "magnetic_order": "ferromagnetic", "kind_of_order_is_decided_in_this_method": false}, "notes_on_the_results": {"notes": ["Part of Pu 6d lies far down, among the s bands, which pull its lower mark down to −13.0 eV, and can pull its centre too, which comes out at −4.77 eV, so neither is given as a value.", "The remaining notes are on the crystal's structure and ground state.", "The ground state's moments on plutonium are the spins alone, without the orbital moments that spin–orbit coupling brings. The real moments on plutonium, and their order, may be quite different, or they may vanish.", "The magnetic order is undecided, since the states that were compared may fill their orbitals differently."]}, "run_times": {"this_property": ["Our DFT code, r²SCAN single point with density of states (8 atoms, 175 k-points, 936-point k-mesh for the density of states, spin-polarised): 2.6 min on 16 vCPUs (Intel Xeon)."]}}